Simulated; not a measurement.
{"formula": "WO3", "space_group": "P2_1/c", "property": "a dopant's or impurity's charge states, levels and formation energy", "of": {"defect": "C on W's site"}, "series": ["Guests on W's site in WO3 (P2_1/c)", "C on W's site in different crystals"], "results": {"r²SCAN": {"method": {"name": "r²SCAN supercell at one k-point, searched from several starting structures in PBEsol, corrected for its size, and set against HSE06's band edges, with the energies of the states that are stable or nearly so from a larger supercell of 160 atoms", "program": "VASP 6.6.1 for the supercells and the alignment of the band edges, and our DFT code for the host's permittivities, gap in HSE06 and competing phases, with our own scripts for the search, the relaxations and the size correction", "known_error": "As it's run here, against 16 measured levels of s and p elements on a site (12 in Si or Ge), this method was 0.09 eV off on average, or 7% of the gap (34% at worst), where guessing mid-gap is 31% off. That passed our mark. It gave no value for 2 more. The tests of the method as it's run here weren't blind: the calculation, and our rules for which values count, were refined after results on those cases had been seen, though nothing was fitted to them. Formation energies were checked only for 8 interstitial 3d metals in Si, and were 0.43 eV (16%) from measured ones on average, and mostly too low.", "formation_energies": "They are VASP's, all raised by 0.02 eV, which is our DFT code's difference from it on single points at a charge of +2, each with its own elements. That is because VASP's PAW files here are lighter. At a charge of −2 the shifted energy still lies about 0.28 eV below our DFT code's."}, "values": {"host_band_gap_in_HSE06_eV": 3.1, "stable_charges": [2, -2], "transition_levels": [{"charges": "+2/-2", "above_valence_band_eV": 1.69, "below_conduction_band_eV": 1.42}], "formation_energy_with_fermi_level_at_valence_band_top_eV": {"+2": 0.48, "+1": 3.1, "-1": 6.11, "-2": 7.23}, "formation_energy_with_fermi_level_in_mid_gap_eV": 3.58, "growth_for_these_energies": {"favours_the_defect": "most", "chemical_potentials_from_elements_at_0_K_eV": {"C": -1.89, "W": -5.96}, "in_equilibrium_with": ["O₂ gas at 1000 K and 1 bar", "solid CO₂ from the Materials Project"]}, "unpaired_electrons": {"+2": 2, "-2": 0}, "further_charges_may_be_stable": true}, "bader_charges": {"method": "Bader's partition of r²SCAN's density in our DFT code, on VASP's structures and spins, in units of e. They are usually much smaller than formal charges.", "by_the_cell's_charge": {"+2": {"guest": 2.45, "atom_that_it_replaces": 3.18, "nearest_neighbours": [{"element": "O", "count": 3, "mean_charge": -1.21, "in_the_perfect_crystal": -1.06}]}, "−2": {"guest": 2.37, "atom_that_it_replaces": 3.18, "nearest_neighbours": [{"element": "O", "count": 3, "mean_charge": -1.23, "in_the_perfect_crystal": -1.06}]}}}, "second_code": {"method": "Our DFT code repeated the stable states in r²SCAN as single points on VASP's structures and spins, with its own PAW files and its own energies of the elements. It then searched each for a lower electronic state, with the spin free and the atoms held. The structures, the band edges, any change in a larger supercell and any hydrogen-like estimate are taken from the first calculation, so those aren't checked.", "levels_above_valence_band": {"(+2/−2)": {"VASP_eV": 1.69, "dft_eV": 1.76, "difference_as_percent_of_the_gap": 2.2}}, "formation_energy_from_the_elements_in_mid_gap": {"VASP_eV": 7.64, "dft_eV": 7.66, "difference_as_percent": 0.2}, "search_by_charge": {"+2": "It found no state more than 0.05 eV lower.", "−2": "It found no state more than 0.05 eV lower."}}}, "HSE06": {"method": {"name": "HSE06 supercell at one k-point, with the atoms relaxed from where r²SCAN left them after a search in PBEsol, and corrected for its size, with r²SCAN's changes of energy in a larger supercell of 160 atoms", "program": "Our DFT code, after the semilocal runs in VASP 6.6.1, with our own scripts for the search, the relaxations and the size correction", "known_error": "As it's run here, against 18 measured levels of s and p elements on a site (13 in Si or Ge), this method was 0.08 eV off on average, or 9% of the gap (36% at worst), and mostly too high, where guessing mid-gap is 32% off. That passed our mark. The tests of the method as it's run here weren't blind: the calculation, and our rules for which values count, were refined after results on those cases had been seen, though nothing was fitted to them."}, "values": {"host_band_gap_eV": 3.17, "stable_charges": [2, -2], "transition_levels": [{"charges": "+2/-2", "above_valence_band_eV": 1.81, "below_conduction_band_eV": 1.35}], "further_charges_may_be_stable": true}}, "DD-RSH-CAM": {"method": {"name": "DD-RSH-CAM supercell at one k-point, with the atoms relaxed from where r²SCAN left them after a search in PBEsol, and corrected for its size, with r²SCAN's changes of energy in a larger supercell of 160 atoms", "program": "Our DFT code, after the semilocal runs in VASP 6.6.1, with our own scripts for the search, the relaxations and the size correction", "known_error": "As it's run here, against 16 measured levels of s and p elements on a site (13 in Si or Ge), this method was 0.10 eV off on average, or 10% of the gap (42% at worst), and mostly too high, where guessing mid-gap is 31% off. That passed our mark. It gave no value for 2 more. The tests of the method as it's run here weren't blind: the calculation, and our rules for which values count, were refined after results on those cases had been seen, though nothing was fitted to them."}, "values": {"host_band_gap_eV": 3.86, "stable_charges": [2, -2], "transition_levels": [{"charges": "+2/-2", "above_valence_band_eV": 2.46, "below_conduction_band_eV": 1.4}], "further_charges_may_be_stable": true}}}, "agreement": "The functionals r²SCAN, HSE06 and DD-RSH-CAM agree that this defect can turn positive (a donor level) or negative (an acceptor level), and that it is stable at a charge of +2 and −2. A level counts here however deep it is, and needn't dope the crystal. Further charges may be stable in each. The one level that can be compared is (+2/−2): r²SCAN, HSE06 and DD-RSH-CAM put it 55%, 57% and 64% of the way up their gaps, and differ by 9% of the gap. These results aren't independent: the hybrids start from r²SCAN's structures and spins, or from each other's, and try no other charge, and r²SCAN takes HSE06's band edges.", "formation_energy_from_the_elements_in_mid_gap": {"about": "The guest comes from its element at 0 K, and any atom that it replaces returns to its own, so no compound limits their chemical potentials. The Fermi level is in the middle of HSE06's gap, and each method has its own lowest charge there. The elements have r²SCAN's structures and magnetic orders in each method, but for weak moments and moves worth under 0.05 eV, and any change that r²SCAN found in a larger supercell is added in each. Unless it's noted otherwise, the r²SCAN and rev-vdW-DF2 values are VASP's, shifted by our DFT code's difference from it on single points in r²SCAN. The HSE06 value comes from the same code and supercells as its levels, with no dispersion forces. The rev-vdW-DF2 value comes from single points in VASP on r²SCAN's structures and spins, at each charge within 0.5 eV of the lowest in r²SCAN. HSE06's and rev-vdW-DF2's formation energies haven't been checked against measurements. HSE06's value rests on elemental W, and a hybrid is poorly suited to a metal with partly filled d bands.", "r²SCAN": {"program": "VASP, shifted towards our DFT code", "charge": 2, "energy_eV": 7.66}, "HSE06": {"program": "our DFT code", "charge": 2, "energy_eV": 6.98, "by_charge_with_fermi_level_at_valence_band_top_eV": {"+2": 3.81, "−2": 11.06}}, "rev-vdW-DF2": {"program": "VASP, shifted towards our DFT code", "charge": 2, "energy_eV": 7.24}, "agreement": {"on_the_sign": "they agree", "spread_eV": 0.68, "spread_as_percent_of_the_mean_size": 9}}, "explaining_quantities": {"about": "These are for the first supercell, and the charges that came out stable, except those whose energy is only an estimate. Each functional relaxes from the last one's structure, and stops once it's predicted to gain under 8 meV more (16 in r²SCAN, after its first step), so distances may be a few hundredths of an Å off its own minimum, or still the last one's. One k-point can split bonds that should be equal, by as much as 6% for a soft centre in a narrow gap, and so a splitting of that size doesn't show a real distortion. A guest's move off its site may be false too. Orbitals are Kohn–Sham ones at the supercell's one k-point, which misses the band edges, and count from that functional's own valence-band top with no correction for the cell's charge, so they aren't transition levels. The nearest atoms needn't all be bonded.", "host_band_edges_on_r²SCAN's_structure_with_the_mean_potentials_aligned": {"r²SCAN": {"valence_band_top_eV": 0.0, "conduction_band_bottom_eV": 2.1}, "HSE06": {"valence_band_top_eV": -0.67, "conduction_band_bottom_eV": 2.43}}, "host_static_permittivity_in_r²SCAN_principal_values": [10.3, 37.6, 60.6], "r²SCAN": {"moments_and_shares": "within VASP's atomic spheres", "nearest_atoms_of_the_replaced_atom_Å": {"O": [1.76, 1.81, 1.82, 1.99, 2.02, 2.18]}, "by_charge": {"+2": {"nearest_atoms_Å": {"O": [1.27, 1.28, 1.29, 2.84, 2.89, 2.93]}, "guest_off_its_site_Å": 1.52, "largest_move_of_a_host_atom_Å": 1.34, "the_cell's_moment_μB": 2, "moment_on_the_guest_μB": 0.0, "highest_filled_orbital": {"eV": 0.08, "percent_on_the_guest": 0}, "lowest_empty_orbital": {"eV": 2.34, "percent_on_the_guest": 0}}, "-2": {"nearest_atoms_Å": {"O": [1.27, 1.28, 1.34, 2.97, 2.98, 2.98]}, "guest_off_its_site_Å": 1.24, "largest_move_of_a_host_atom_Å": 0.43, "the_cell's_moment_μB": 0, "highest_filled_orbital": {"eV": 0.28, "percent_on_the_guest": 0}, "lowest_empty_orbital": {"eV": 2.38, "percent_on_the_guest": 0}}}}, "HSE06": {"moments_and_shares": "Hirshfeld's and Voronoi's, in our DFT code", "nearest_atoms_of_the_replaced_atom_Å": {"O": [1.74, 1.8, 1.81, 1.98, 2.01]}, "by_charge": {"+2": {"nearest_atoms_Å": {"O": [1.25, 1.28, 1.29, 2.83, 2.86]}, "guest_off_its_site_Å": 1.5, "largest_move_of_a_host_atom_Å": 1.37, "the_cell's_moment_μB": 2, "moment_on_the_guest_μB": 0.0, "highest_filled_orbital": {"eV": 0.01, "percent_on_the_guest": 0}, "lowest_empty_orbital": {"eV": 3.64, "percent_on_the_guest": 1}}, "-2": {"nearest_atoms_Å": {"O": [1.26, 1.28, 1.31, 2.99, 2.99]}, "guest_off_its_site_Å": 1.25, "largest_move_of_a_host_atom_Å": 0.41, "the_cell's_moment_μB": 0, "highest_filled_orbital": {"eV": 0.18, "percent_on_the_guest": 1}, "lowest_empty_orbital": {"eV": 3.4, "percent_on_the_guest": 0}}}}, "DD-RSH-CAM": {"moments_and_shares": "Hirshfeld's and Voronoi's, in our DFT code", "nearest_atoms_of_the_replaced_atom_Å": {"O": [1.73, 1.79, 1.8, 1.97, 1.99]}, "by_charge": {"+2": {"nearest_atoms_Å": {"O": [1.24, 1.26, 1.28, 2.84, 2.87]}, "guest_off_its_site_Å": 1.52, "largest_move_of_a_host_atom_Å": 1.44, "the_cell's_moment_μB": 2, "moment_on_the_guest_μB": 0.0, "highest_filled_orbital": {"eV": -0.05, "percent_on_the_guest": 0}, "lowest_empty_orbital": {"eV": 4.41, "percent_on_the_guest": 1}}, "-2": {"nearest_atoms_Å": {"O": [1.25, 1.27, 1.29, 2.99, 3.0]}, "guest_off_its_site_Å": 1.26, "largest_move_of_a_host_atom_Å": 0.41, "the_cell's_moment_μB": 0, "highest_filled_orbital": {"eV": 0.07, "percent_on_the_guest": 1}, "lowest_empty_orbital": {"eV": 4.12, "percent_on_the_guest": 0}}}}}, "structure": {"host": {"relaxed_in": "r²SCAN", "relaxed_by": "our DFT code", "cell": {"a": 5.285, "b": 5.195, "c": 7.74, "beta": 91.36}, "sites": [["W", "4e", 0.2458, 0.2352, 0.2141], ["O", "4e", 0.0393, 0.5369, 0.2825], ["O", "4e", 0.2482, 0.1853, 0.494], ["O", "4e", 0.469, 0.5314, 0.7175]], "starting_structure": "a calculated one from the Materials Project"}, "defect_in_r²SCAN": {"supercell_vectors_Å": [[0.0, -10.39, 0.0], [10.571, 0.0, 0.012], [5.093, -5.195, 7.743]], "the_16_nearest_atoms_from_the_guest_by_charge_Å": {"+2": [["O", 0.21, -1.01, -0.74], ["O", 0.48, 1.15, -0.29], ["O", -0.77, -0.13, 1.03], ["O", -2.12, 1.86, -0.3], ["O", -1.25, 0.5, -2.56], ["O", 1.67, -2.1, 1.18], ["W", 1.75, -2.42, -0.54], ["O", -2.26, -0.01, -2.1], ["W", -1.14, 0.39, 2.9], ["O", 2.89, -0.92, -1.02], ["W", 1.45, 2.84, -0.6], ["O", 0.03, 1.73, 2.83], ["O", 0.39, -0.87, 3.35], ["O", 3.08, 1.74, -0.71], ["O", 1.6, 3.13, 1.12], ["O", 0.51, -3.8, -0.65]], "-2": [["O", 0.16, -1.22, 0.27], ["O", -0.67, 0.4, -1.01], ["O", 0.54, 0.91, 0.82], ["O", -2.7, -1.07, 0.61], ["O", 2.7, -1.07, 0.67], ["O", -2.14, 1.59, 1.33], ["O", 1.65, 2.29, -1.07], ["O", 0.56, -1.15, -2.74], ["O", -1.02, -0.48, 2.88], ["W", 1.63, 2.57, 1.06], ["W", 1.6, -2.6, 1.11], ["W", -0.94, 0.05, -3.18], ["O", 1.73, -2.92, -1.05], ["O", 0.17, 1.48, -3.27], ["O", 3.13, 1.5, 1.08], ["O", -2.08, -1.55, -2.71]]}}}, "notes": {"on all the methods": ["Charges from +2 to −2 were calculated, in a supercell of 64 atoms whose images lie 10.4 Å apart. There, at one mean-value k-point, away from Γ, VASP relaxed 104 defect structures with PBEsol, and then, with r²SCAN, the best at each charge that the defect held. A relaxation stops, often at its first step in the second functional, once it is predicted to gain under 4 meV more in the first or 8 meV in the second (16 after its first step), and that gain is counted. One that runs out of steps may have up to 50 meV left. The size correction (after Kumagai and Oba) uses a static permittivity of 10 to 61 by axis. Of the structures in PBEsol, 36 began from random distortions, at charges of +2, −1 and −2, and seven of these came to no usable end. Where PBEsol left other forms near the best there, the lowest few were relaxed in r²SCAN too. Last, eight in PBEsol began from the best structure of a nearby charge. That stage, with its finds carried to nearby charges, lowered the first supercell's own state by 0.10 eV at −2. Since the first supercell's size can decide between close structures, one more of them, at a charge of +2, was relaxed in r²SCAN in a larger one too. No clearly lower state came of that.", "The search didn't go past a charge of +2, at which two O are bonded to each other. Such a state can often take a further hole, so a higher charge may be stable.", "Only the nearest neighbours are listed, so longer bonds may be left out.", "Every value leaves out spin–orbit coupling, which in r²SCAN narrows the host's gap by 0.05 eV (2%).", "The host was relaxed with its symmetry kept. On a coarser k-mesh that both codes took, VASP's gap with the supercell's PAW files differs from our DFT code's in HSE06 by −0.182 eV (−5.9%), and in DD-RSH-CAM by −0.275 eV (−7.0%). The conduction-band bottom is set by our DFT code's gap, so depths below it from VASP's cells would change by as much against VASP's own.", "DD-RSH-CAM's share of exact exchange comes from the electronic permittivity in r²SCAN, and wasn't made self-consistent. Fitted to the screening in the random-phase approximation on r²SCAN's bands, its inverse range is 1.33 Å⁻¹.", "The search can still miss a lower structure. In 91 settled defects of a random sample, twelve further random starting structures at each charge that they held lowered the least energy at some Fermi level by over 0.1 eV in 11, in r²SCAN's first supercell. The median of those falls was 0.4 eV (17% of the gap), and the largest 1.9 eV. Counting unstable charges too, 27 of 424 states fell by over 0.1 eV. This record's values include no such further random structures.", "At a charge of −2, the stage with random starts replaced the search's earlier state, for a gain of under 0.5 eV. That earlier state didn't go on to any larger supercell or hybrid, where it could be the lower. ", "To scale any error here, 0.1 eV is 3.2% of this crystal's gap in HSE06. The tests and other runs of ours that the methods' notes cite mostly used earlier builds of the programs."], "on r²SCAN": ["Aligned by the mean electrostatic potential, HSE06's valence-band top lies 0.67 eV below r²SCAN's, and its conduction-band bottom 0.33 eV above r²SCAN's, whose gap is 2.10 eV with the supercell's settings. Unless it is said below, a deep level stays put while those edges move, so its depth changes by that edge's shift.", "With r²SCAN, VASP also relaxed the states that are stable or nearly so in a larger supercell, of 160 atoms whose images lie 13.9 Å apart, and corrected them likewise. That changed their energies by +0.08 eV at +2, 0.00 eV at +1, +0.12 eV at 0, 0.00 eV at −1 and −0.08 eV at −2. The results include those changes, while the structures are the first cell's. Any other charge takes the change of the nearest one that was repeated. Counting from the valence-band top, the first cell alone gave (+2/−2) at 1.73 eV.", "The level (+2/−2) takes more than one electron at once (negative U), and there the charge +1 lies 0.93 eV higher, 0 lies 1.05 eV higher and −1 lies 0.56 eV higher.", "At a charge of −2, it has 3 O at 1.27 to 1.34 Å, where W had 5 O at 1.75 to 2.00 Å (of which 2 O are now 2.97 Å away), and lies 1.2 Å off the site. At a charge of +2, with two unpaired electrons and 97% of the atoms' spin on two O, it has 3 O at 1.27 to 1.29 Å, where W had 5 O at 1.75 to 2.00 Å (of which 3 O are now 2.84 to 3.09 Å away), and lies 1.5 Å off the site, and one O atom has moved 1.3 Å off its site, and two O have formed a bond of 1.23 Å.", "With the Fermi level at the valence-band top, the formation energy is 4.91 eV at a charge of 0. By these runs that charge is never stable.", "O₂ is taken as no richer than at 1000 K and 1 bar, and all else is at 0 K.", "In such a compound of W, HSE06's gap may be too wide as well as too narrow, and the levels' depths err with it. The edges' error also passes into the formation energies of charged states, and of those with a shallow or localised carrier.", "At a charge of +2, some of the holes are in a bond between the host's own O atoms. In r²SCAN the lowest such bond that we found in the perfect crystal, calculated likewise, has its own level (+2/0) 0.55 eV above the valence-band top.", "The chemical potentials rest on energies at 0 K in r²SCAN, by our DFT code, of the elements, the host and any competing phases, each relaxed within its symmetry and searched for lower magnetic states in small cells. Those phases were picked from lists of known and predicted crystals by earlier calculations and learned potentials' estimates, so one may have been missed. Unmeasured cells that seem to be only the host with a little of the guest weren't counted.", "The potentials depend on a compound that is made of molecules, and is counted as a solid at 0 K. If it's a gas in a real growth, the defect's cost could differ by an eV or more.", "Between the charges +2 and −2 this C's Bader charge changes by only 0.08 e, so the carriers that make that difference probably lie mostly on the host's atoms."], "on HSE06": ["Our DFT code then relaxed the perfect cell and five of the defect's structures in HSE06, on the same lattice. The perfect cell's atoms moved by up to 0.07 Å, which gained 0.28 eV, and the defect's structures were given the same moves beforehand. The valence-band top and the gap of 3.17 eV are HSE06's by our DFT code for the crystal's own cell, whose atoms were relaxed likewise, but on a k-mesh and with its symmetry kept. That widened the gap by 0.06 eV.", "At each structure's end our DFT code searched for a lower electronic state, with the net spin free. The atoms were held in that search, so it can miss a state that is lower only once they have moved. For the states that count it found none more than 0.03 eV lower.", "With r²SCAN, VASP also relaxed the states that are stable or nearly so in a larger supercell, of 160 atoms whose images lie 13.9 Å apart, and corrected them likewise. That changed their energies by +0.08 eV at +2, 0.00 eV at +1, +0.12 eV at 0, 0.00 eV at −1 and −0.08 eV at −2. HSE06 wasn't run in that cell, and its energies at those charges are given the same changes. Any other charge takes the change of the nearest one that was repeated.", "As the Fermi level rises through the gap, the defect's charge goes from +2 to −2. (+2/−2) lies 1.81 eV above the valence-band top and 1.35 eV below the conduction-band bottom. It takes more than one electron at once (negative U), and there the charge +1 lies 1.05 eV higher, 0 lies 1.10 eV higher and −1 lies 0.86 eV higher.", "Counting from the valence-band top, the study from r²SCAN's energies, in HSE06's gap of 3.10 eV on r²SCAN's structure, has (+2/−2) at 1.69 eV.", "At a charge of −2, it has 3 O at 1.26 to 1.31 Å, where W had 5 O at 1.74 to 1.99 Å (of which 2 O are now 2.99 Å away), and lies 1.2 Å off the site. At a charge of +2, with two unpaired electrons and 96% of the atoms' spin on two O, it has 3 O at 1.25 to 1.29 Å, where W had 5 O at 1.74 to 1.99 Å (of which 3 O are now 2.83 to 3.02 Å away), and lies 1.5 Å off the site, and one O atom has moved 1.4 Å off its site, and two O have formed a bond of 1.18 Å.", "The defect's own relaxation in HSE06 gained 0.15 eV at +2, 0.20 eV at +1, 0.13 eV at 0, 0.13 eV at −1 and 0.09 eV at −2.", "In such a compound of W, HSE06's gap may be too wide as well as too narrow, and the levels' depths err with it.", "The search can miss holes that are trapped on separate anions, and the hybrid was given a further start for them only where its notes say so, on one choice of atoms. So a state with several holes may lie lower than any here, by some tenths of an eV or more, which would move or add levels on the valence band's side.", "At a charge of +2, some of the holes are in a bond between the host's own O atoms. In HSE06 the lowest such bond that we found in the perfect crystal, calculated likewise, has its own level (+2/0) 0.67 eV above the valence-band top."], "on DD-RSH-CAM": ["Our DFT code then relaxed the perfect cell and five of the defect's structures in DD-RSH-CAM, on the same lattice. The perfect cell's atoms moved by up to 0.17 Å, which gained 1.22 eV, and the defect's structures were given the same moves beforehand. The valence-band top and the gap of 3.86 eV are DD-RSH-CAM's by our DFT code for the crystal's own cell, whose atoms were relaxed likewise, but on a k-mesh and with its symmetry kept. That narrowed the gap by 0.04 eV. DD-RSH-CAM's share of exact exchange falls from 100% at short range to 19% at long range, which is the inverse of the crystal's electronic permittivity, and is half way between at 0.4 Å. Where a band edge is made of d levels whose shell isn't full, DD-RSH-CAM's gap can be far too wide: by 1 to 3 eV in the monoxides from MnO to NiO (Liu et al., 2020, J. Phys.: Condens. Matter 32, 015502). In our tests it is 0.7 eV too wide in TiO₂, whose shell is empty, and in LiCoO₂, whose cobalt has no moment, it is 6.5 eV where HSE06 gives 4.2.", "At each structure's end our DFT code searched for a lower electronic state, with the net spin free. The atoms were held in that search, so it can miss a state that is lower only once they have moved. For the states that count it found none more than 0.03 eV lower.", "With r²SCAN, VASP also relaxed the states that are stable or nearly so in a larger supercell, of 160 atoms whose images lie 13.9 Å apart, and corrected them likewise. That changed their energies by +0.08 eV at +2, 0.00 eV at +1, +0.12 eV at 0, 0.00 eV at −1 and −0.08 eV at −2. DD-RSH-CAM wasn't run in that cell, and its energies at those charges are given the same changes. Any other charge takes the change of the nearest one that was repeated.", "As the Fermi level rises through the gap, the defect's charge goes from +2 to −2. (+2/−2) lies 2.46 eV above the valence-band top and 1.40 eV below the conduction-band bottom. It takes more than one electron at once (negative U), and there the charge +1 lies 1.19 eV higher, 0 lies 1.30 eV higher and −1 lies 1.01 eV higher.", "Counting from the valence-band top, the study from r²SCAN's energies, in HSE06's gap of 3.1 eV, has (+2/−2) at 1.69 eV. That puts (+2/−2) 1.42 eV below HSE06's conduction-band bottom.", "At a charge of −2, it has 3 O at 1.25 to 1.29 Å, where W had 5 O at 1.72 to 1.97 Å (of which 2 O are now 3.00 Å away), and lies 1.3 Å off the site. At a charge of +2, with two unpaired electrons and 97% of the atoms' spin on two O, it has 3 O at 1.24 to 1.28 Å, where W had 5 O at 1.72 to 1.97 Å (of which 3 O are now 2.84 to 2.98 Å away), and lies 1.5 Å off the site, and one O atom has moved 1.4 Å off its site, and two O have formed a bond of 1.17 Å.", "The defect's own relaxation in DD-RSH-CAM gained 0.74 eV at +2, 0.85 eV at +1, 0.63 eV at 0, 0.35 eV at −1 and 0.25 eV at −2.", "The search can miss holes that are trapped on separate anions, and the hybrid was given a further start for them only where its notes say so, on one choice of atoms. So a state with several holes may lie lower than any here, by some tenths of an eV or more, which would move or add levels on the valence band's side.", "At a charge of +2, some of the holes are in a bond between the host's own O atoms. In DD-RSH-CAM the lowest such bond that we found in the perfect crystal, calculated likewise, has its own level (+2/0) 1.24 eV above the valence-band top."]}, "run_times": ["HSE06 single point, with a search for lower states, in our DFT code (64 atoms): 358 s on 8 vCPUs (AMD EPYC).", "HSE06 relaxation, with a search for lower states, in our DFT code, 6 runs (64 atoms): 196 to 2,385 s each on 8 vCPUs (AMD EPYC, Intel Xeon).", "HSE06 band edges of the host in our DFT code (16 atoms): 20 s on 16 vCPUs (AMD EPYC).", "HSE06 relaxation of the host's own cell in our DFT code (16 atoms): 77 s on 8 vCPUs (AMD EPYC).", "HSE06 band edges of the host in our DFT code (16 atoms): 58 s on 8 vCPUs (Intel Xeon).", "DD-RSH-CAM single point, with a search for lower states, in our DFT code (64 atoms): 504 s on 8 vCPUs (AMD EPYC).", "DD-RSH-CAM relaxation, with a search for lower states, in our DFT code, 6 runs (64 atoms): 326 to 4,811 s each on 8 vCPUs (AMD EPYC, Intel Xeon).", "DD-RSH-CAM band edges of the host in our DFT code (16 atoms): 30 s on 16 vCPUs (AMD EPYC).", "DD-RSH-CAM relaxation of the host's own cell in our DFT code (16 atoms): 395 s on 8 vCPUs (Intel Xeon).", "DD-RSH-CAM band edges of the host in our DFT code (16 atoms): 154 s on 8 vCPUs (Intel Xeon).", "HSE06 single point of a reference in our DFT code, 2 runs (1 to 4 atoms): 19 to 24 s each on 8 vCPUs (AMD EPYC).", "r²SCAN single point, with a search for lower states, in our DFT code, 3 runs (64 atoms): 55 to 155 s each on 8 vCPUs (AMD EPYC, Intel Xeon).", "r²SCAN single point of a reference in our DFT code, 2 runs (1 to 4 atoms): 4 s each on 8 vCPUs (AMD EPYC)."]}